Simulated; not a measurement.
{"formula": "MgIr2Al3", "space_group": "Cmmm", "property": "orbital make-up of the electronic states", "method": {"name": "r²SCAN, with Löwdin's projections of the states", "program": "our DFT code", "known_error": "In our tests on 61 crystals, our DFT code and VASP agreed within 0.05 eV on a centre and 1 point on a share nine times in ten, but another choice of orbitals often changes a share by 10 to 60% of itself, and typically moves a centre by 0.1 eV, or by 0.3 for an early metal's d and 0.7 for a metal's p."}, "notes": ["Our DFT code projects the states on free atoms' orbitals, made orthogonal by Löwdin's method, and our own script averages over energy, so counts and shares are approximate.", "A shell's centre is the mean energy of the middle 80% of its filled states, over all its element's atoms, and its marks are the means around their 10% and 90% points. Its count includes its share of the bonds, so a formally empty shell has one too.", "Energies are from the Fermi level, and states are counted down to −12 eV, or −17 for Al 3p. A shell may have gaps between its marks, so its centre is a mean and needn't be a level. Weight in a distant band can pull a mark far out, and the centre too.", "Densities of states are of both spins, and are converged to about 5%, except beside narrow peaks and in dips. Those at the Fermi level are averaged over about 0.1 eV, so beside a steep edge they take in its tail.", "The rest of the states lies in shells that aren't named, such as most elements' outer s, or in no orbital, as between the atoms. Most metals' empty p shells aren't projected on, so their neighbours' counts and shares take in part of that weight.", "These states are calculated without spin–orbit coupling, which would split Ir 5d."], "structure": {"cell": {"a": 8.419, "b": 8.9, "c": 2.816}, "sites": [["Mg", "2a", 0, 0, 0], ["Ir", "4j", 0, 0.2657, 0.5], ["Al", "2b", 0.5, 0, 0], ["Al", "4e", 0.25, 0.25, 0]], "relaxed_in": "r²SCAN", "starting_structure": "a calculated one from the Alexandria database"}, "values": {"filled_shells": {"Ir 5d": {"electrons_per_atom": 8.3, "centre_eV": -3.5, "lower_mark_eV": -5.7, "upper_mark_eV": -1.5}, "Al 3p": {"electrons_per_atom": 2.1, "centre_eV": -4.11, "lower_mark_eV": -7.7, "upper_mark_eV": -1.0}}, "states_at_the_fermi_level_per_eV_per_atom": 0.23, "mean_states_per_eV_per_atom_in_ranges_from_the_fermi_level": {"−1.5 to 0 eV": 0.36, "−0.3 to 0 eV": 0.25, "0 to 0.3 eV": 0.23, "0 to 1.5 eV": 0.3}, "shares_at_the_fermi_level_percent": {"Al 3p": 42, "Ir 5d": 34, "the rest": 24}, "states_at_the_fermi_level_per_eV_per_atom_of_its_element": {"Ir 5d": 0.24, "Al 3p": 0.2}}, "ground_state": {"method": "r²SCAN", "program": "our DFT code", "energy_above_hull_meV_per_atom": 83, "magnetic_order": "none"}, "notes_on_the_results": {"notes": ["Within 1.5 eV of the Fermi level the density of states, per eV and atom and averaged over about 0.1 eV, is highest (0.69) at the lower end of that range. Within 1.5 eV of the Fermi level it is lowest (0.23) at +0.15 eV.", "The remaining notes are on the crystal's structure and ground state.", "The crystal's relaxation began in space group Cmcm with 12 atoms in the primitive cell, and ended within 0.03 Å of the higher symmetry of space group Cmmm."]}, "run_times": {"this_property": ["Our DFT code, r²SCAN single point with density of states (6 atoms, 468 k-points, 2,783-point k-mesh for the density of states): 12 s on 16 vCPUs (Intel Xeon)."]}}